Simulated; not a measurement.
{"formula": "Ag2MnPdCl6", "space_group": "R3", "property": "relaxed structure and formation energy", "method": {"name": "r²SCAN+U (U = 1.7 eV on Mn)", "program": "dft", "known_error": "On oxides and halides with a U in our tests, it missed measured formation enthalpies by 0.03 eV per atom and volumes by 1% on average. Its competing phases and elements may have used any of our builds. Put on one zero, their energies agreed within 0.13 meV per atom in nine of ten, but about one magnetic run in fifty ended in another state."}, "notes": ["The hull is built from a list of measured and predicted phases of these elements, in the same method. Most of those were relaxed by a learned potential and then loosely by DFT, which in a few left the potential's cell as it was.", "The energies of the metals with a U, and of O₂, F₂ and Cl₂, each have a shift that is fitted to measured formation enthalpies.", "A label such as Ag1 counts that element's sites, in the structure's order.", "The formation energy is relative to fcc Ag, Mn's fitted energy, fcc Pd (ferromagnetic in r²SCAN, unlike the real metal; the moments lower that metal by about 10 meV per Pd atom) and Cl₂'s fitted energy.", "Our list of phases has no other structure of this formula, so none was compared.", "r²SCAN+U can choose the wrong magnetic order, or give one to a crystal that really has none."], "caution": "Some of these results are doubtful; see the notes after them.", "structure": {"cell": {"a": 6.647, "c": 17.244}, "sites": [["Ag", "3a", 0, 0, 0], ["Ag", "3a", 0, 0, 0.5001], ["Mn", "3a", 0, 0, 0.7162], ["Pd", "3a", 0, 0, 0.2155], ["Cl", "9b", -0.0048, 0.6192, 0.462], ["Cl", "9b", 0.0488, 0.3401, 0.2956]], "relaxed_in": "r²SCAN+U (U = 1.7 eV on Mn)", "before_relaxation": {"source": "a calculated one from the Alexandria database", "space_group": "R3", "cell": {"a": 6.645, "c": 17.324}, "sites": [["Ag", "3a", 0, 0, 0], ["Ag", "3a", 0, 0, 0.4994], ["Mn", "3a", 0, 0, 0.7219], ["Pd", "3a", 0, 0, 0.2219], ["Cl", "9b", 0.0027, 0.6178, 0.4681], ["Cl", "9b", 0.0559, 0.3448, 0.3036]]}}, "values": {"formation_energy_eV_per_atom": -0.896, "energy_above_hull_meV_per_atom": 43, "band_gap_eV": 1.06, "gap_is_direct": false, "least_direct_gap_eV": 1.27, "density_g_per_cm3": 4.45, "volume_Å3_per_atom": 21.99, "magnetic_order": "ferrimagnetic", "kind_of_order_is_decided_in_this_method": true, "net_moment_μB_per_formula_unit": 3.0, "dimensions_of_bonding": 3, "is_polar": true, "nearest_neighbours_Å": {"Mn–Cl": 2.51, "Pd–Cl": 2.53, "Ag–Cl": 2.6}, "neighbours": {"Ag1": "6 Cl (3 at 2.60 and 3 at 3.03 Å) [AgCl₆ octahedron, uneven bonds, angles 72 to 114°]", "Ag2": "6 Cl (3 at 2.60 and 3 at 3.02 Å) [AgCl₆ octahedron, uneven bonds, angles 72 to 114°]", "Mn": "6 Cl (3 at 2.51 and 3 at 2.54 Å) [MnCl₆ octahedron]", "Pd": "6 Cl (3 at 2.53 and 3 at 2.54 Å) [PdCl₆ octahedron]", "Cl1": "1 Mn at 2.51 Å, 1 Pd at 2.54 Å and 2 Ag at 2.60 and 3.03 Å", "Cl2": "1 Pd at 2.53 Å, 1 Mn at 2.54 Å and 2 Ag at 2.60 and 3.02 Å"}, "shortest_distances_of_other_pairs_Å": {"Ag–Pd": 3.72, "Ag–Mn": 3.73}, "lowest_mixture_of_other_formulas": [{"formula": "AgCl", "space_group": "Fm-3m", "share_of_atoms": 0.4, "formation_energy_eV_per_atom": -0.63, "structure_is_from": "the Materials Project"}, {"formula": "MnCl2", "space_group": "R-3m", "share_of_atoms": 0.3, "formation_energy_eV_per_atom": -1.637, "structure_is_from": "the Materials Project"}, {"formula": "PdCl2", "space_group": "R-3", "share_of_atoms": 0.3, "formation_energy_eV_per_atom": -0.654, "structure_is_from": "the Materials Project"}], "energy_above_that_mixture_meV_per_atom": 43}, "notes_on_the_results": {"notes": ["DFT reaches this structure both by itself and after a learned potential has taken the relaxation's first steps. No distortion of lower symmetry was looked for, except any that an order of spins or orbitals brings, so the crystal may be unstable against one.", "Through its 6 Cl, Ag1 shares a face with 1 Pd, edges with 3 Mn, and corners with 6 Ag (Ag–Cl–Ag 117°) and 3 Pd. Through its 6 Cl, Ag2 shares a face with 1 Mn, edges with 3 Pd, and corners with 6 Ag (Ag–Cl–Ag 117°) and 3 Mn. Through its 6 Cl, Mn shares a face with 1 Ag, edges with 3 Ag, and corners with 3 Ag and 6 Pd. Through its 6 Cl, Pd shares a face with 1 Ag, edges with 3 Ag, and corners with 3 Ag and 6 Mn.", "Occupations of the d shells' natural orbitals, out of 1 for each spin, with U = 1.7 eV on Mn: Mn, majority 1.00 × 3, 0.98 × 2 and minority 0.11 × 2, 0.03 × 3.", "The band gap runs from the top of the valence bands at a point near k = (0, 0, 1.2) in the minority spin to the bottom of the conduction bands at a point near k = (0.38, −0.29, 0.87) in the other. The least direct gap within one spin lies at a point near k = (0.38, −0.25, 1). Here k is in the reciprocal axes of the conventional cell.", "The crystal has moments on Pd, which has no U, and in our tests on such compounds the gap in r²SCAN+U was typically a third of HSE06's."]}, "run_times": {"relaxation_and_ground_state": ["The learned potential PET-OMat, first guess at the structure, which DFT may not use (10 atoms): 11 s on 4 vCPUs (AMD EPYC).", "r²SCAN+U single point, 8 runs (spin-polarised): from 15 s (10 atoms, 50 k-points) to 26 s (20 atoms, 32 k-points, light settings) on 4 vCPUs (Intel Xeon), summing to 2.6 min.", "r²SCAN+U single point, 7 runs (spin-polarised): from 17 s to 32 s (both of those: 20 atoms, 32 k-points, light settings) on 16 vCPUs (Intel Xeon), summing to 2.6 min.", "r²SCAN+U search for the lowest filling of the orbitals, 2 runs (10 atoms, 16 k-points, spin-polarised, light settings): 20 s each on 4 vCPUs (Intel Xeon).", "r²SCAN+U relaxation, 3 runs (10 atoms, spin-polarised): from 18 s (50 k-points, 6 steps) to 38 s (98 k-points, 9 steps) on 16 vCPUs (Intel Xeon), summing to 76 s.", "r²SCAN+U single point with band energies, 2 runs (10 atoms, 6×6×6 k-mesh, spin-polarised): 12 s (bands at 69 k-points) and 23 s (bands at 31 k-points) on 16 vCPUs.", "Together these used 85 vCPU-minutes."]}}